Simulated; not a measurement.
{"series": "The ions of Ru(NH2)ₙ, in the gas", "what_changes": "the number of NH2 ligands, n", "about": "These values are gathered from the members' own records, and the series may have further members that aren't given here. A pair of members is compared in the methods that have both. The methods disagree on it if two put it in opposite orders, each by more than any stated margin, and it's otherwise too close to tell if one is within that margin. Signs are counted likewise. A percentage is null where the mean size is within the margin. Agreement between methods doesn't show that they're right.", "quantities": [{"quantity": "the vertical ionisation energy, in eV", "methods_and_checks": ["Single points in PySCF, in a triple-zeta basis with diffuse functions (quadruple zeta for CCSD(T)), on ωB97X-D3(BJ) structures, with a shared spin–orbit shift and, unless the value is vertical, zero-point energy. A member may never have been made. The check that follows covers only the members that are marked as within it. On 24 measured vertical ionisation energies of transition metals' compounds (d⁰ and d¹⁰ halides and oxides, metallocenes and two carbonyls), ωB97M-V is off by a mean of 0.22 eV (2.3%), which passes the limit of 5% that was set beforehand, as do its trends."], "members": [{"member": "Ru(NH2)", "ωB97M-V": 7.29, "PBE0-D3(BJ)": 7.24, "r²SCAN-D4": 7.24, "B2GP-PLYP-D3(BJ)": 7.24, "CCSD(T)": 7.26}, {"member": "Ru(NH2)2", "note": "The quintet of Ru(NH2)2 lies too close to its triplet to be sure of its spin.", "ωB97M-V": 7.48, "PBE0-D3(BJ)": 7.5, "r²SCAN-D4": 7.44, "B2GP-PLYP-D3(BJ)": 7.43, "CCSD(T)": 7.39}, {"member": "Ru(NH2)3", "ωB97M-V": 8.01, "PBE0-D3(BJ)": 7.76, "r²SCAN-D4": 7.58, "B2GP-PLYP-D3(BJ)": 7.76, "CCSD(T)": 7.83}], "agreement": {"margin": 0.05, "all methods": {"on_each_member's_sign": {"agree": 3, "disagree": 0}, "on_each_pair's_order": {"agree": 3, "disagree": 0}}, "PBE0-D3(BJ) against ωB97M-V": {"on_each_member's_sign": {"agree": 3, "disagree": 0}, "on_each_pair's_order": {"agree": 3, "disagree": 0}, "mean_difference": -0.0933, "mean_absolute_difference_as_percent_of_the_mean_size": 1.4, "mean_absolute_difference_in_changes_between_members_as_percent_of_their_mean_size": 37.5}, "r²SCAN-D4 against ωB97M-V": {"on_each_member's_sign": {"agree": 3, "disagree": 0}, "on_each_pair's_order": {"agree": 3, "disagree": 0}, "mean_difference": -0.173, "mean_absolute_difference_as_percent_of_the_mean_size": 2.3, "mean_absolute_difference_in_changes_between_members_as_percent_of_their_mean_size": 54.2}, "B2GP-PLYP-D3(BJ) against ωB97M-V": {"on_each_member's_sign": {"agree": 3, "disagree": 0}, "on_each_pair's_order": {"agree": 3, "disagree": 0}, "mean_difference": -0.117, "mean_absolute_difference_as_percent_of_the_mean_size": 1.5, "mean_absolute_difference_in_changes_between_members_as_percent_of_their_mean_size": 27.8}, "CCSD(T) against ωB97M-V": {"on_each_member's_sign": {"agree": 3, "disagree": 0}, "on_each_pair's_order": {"agree": 3, "disagree": 0}, "mean_difference": -0.1, "mean_absolute_difference_as_percent_of_the_mean_size": 1.3, "mean_absolute_difference_in_changes_between_members_as_percent_of_their_mean_size": 20.8}}}, {"quantity": "the adiabatic ionisation energy, in eV", "methods_and_checks": ["Single points in PySCF, in a triple-zeta basis with diffuse functions (quadruple zeta for CCSD(T)), on ωB97X-D3(BJ) structures, with a shared spin–orbit shift and, unless the value is vertical, zero-point energy. A member may never have been made. Each ion has the lowest form that any start reached. Other isomers weren't searched for, and may lie lower. The check that follows covers only the members that are marked as within it. On 23 measured adiabatic ionisation energies of transition metals' compounds (small oxides, carbonyls, Cp compounds and three monofluorides), ωB97M-V is off by a mean of 0.22 eV (2.9%), which passes the limit of 5% that was set beforehand, as do its trends."], "members": [{"member": "Ru(NH2)", "ωB97M-V": 7.3, "PBE0-D3(BJ)": 7.25, "r²SCAN-D4": 7.26, "B2GP-PLYP-D3(BJ)": 7.25, "CCSD(T)": 7.27}, {"member": "Ru(NH2)2", "note": "The quintet of Ru(NH2)2 lies too close to its triplet to be sure of its spin.", "ωB97M-V": 7.32, "PBE0-D3(BJ)": 7.28, "r²SCAN-D4": 7.25, "B2GP-PLYP-D3(BJ)": 7.19, "CCSD(T)": 7.23}, {"member": "Ru(NH2)3", "note": "The methods disagree on the spin of Ru(NH2)3⁺: the triplet is lower in PBE0-D3(BJ) and r²SCAN-D4, by up to 0.06 eV. The relaxed Ru(NH2)3⁺ is taken as the singlet in every method.", "ωB97M-V": 7.64, "PBE0-D3(BJ)": 7.56, "r²SCAN-D4": 7.37, "B2GP-PLYP-D3(BJ)": 7.33, "CCSD(T)": 7.41}], "agreement": {"margin": 0.05, "all methods": {"on_each_member's_sign": {"agree": 3, "disagree": 0}, "on_each_pair's_order": {"agree": 2, "disagree": 0, "too_close_to_tell": 1}}, "PBE0-D3(BJ) against ωB97M-V": {"on_each_member's_sign": {"agree": 3, "disagree": 0}, "on_each_pair's_order": {"agree": 2, "disagree": 0, "too_close_to_tell": 1}, "mean_difference": -0.0567, "mean_absolute_difference_as_percent_of_the_mean_size": 0.8, "mean_absolute_difference_in_changes_between_members_as_percent_of_their_mean_size": 11.8}, "r²SCAN-D4 against ωB97M-V": {"on_each_member's_sign": {"agree": 3, "disagree": 0}, "on_each_pair's_order": {"agree": 2, "disagree": 0, "too_close_to_tell": 1}, "mean_difference": -0.127, "mean_absolute_difference_as_percent_of_the_mean_size": 1.7, "mean_absolute_difference_in_changes_between_members_as_percent_of_their_mean_size": 67.6}, "B2GP-PLYP-D3(BJ) against ωB97M-V": {"on_each_member's_sign": {"agree": 3, "disagree": 0}, "on_each_pair's_order": {"agree": 2, "disagree": 0, "too_close_to_tell": 1}, "mean_difference": -0.163, "mean_absolute_difference_as_percent_of_the_mean_size": 2.2, "mean_absolute_difference_in_changes_between_members_as_percent_of_their_mean_size": 76.5}, "CCSD(T) against ωB97M-V": {"on_each_member's_sign": {"agree": 3, "disagree": 0}, "on_each_pair's_order": {"agree": 2, "disagree": 0, "too_close_to_tell": 1}, "mean_difference": -0.117, "mean_absolute_difference_as_percent_of_the_mean_size": 1.6, "mean_absolute_difference_in_changes_between_members_as_percent_of_their_mean_size": 58.8}}}, {"quantity": "the adiabatic electron affinity, in eV", "methods_and_checks": ["Single points in PySCF, in a triple-zeta basis with diffuse functions (quadruple zeta for CCSD(T)), on ωB97X-D3(BJ) structures, with a shared spin–orbit shift and, unless the value is vertical, zero-point energy. A member may never have been made. Each ion has the lowest form that any start reached. Other isomers weren't searched for, and may lie lower. The check that follows covers only the members that are marked as within it. On 36 measured adiabatic electron affinities of transition metals' compounds (mostly oxides and carbonyls, with only two halides), ωB97M-V is off by a mean of 0.20 eV (9.8%), which passes the limit of 12% that was set beforehand, as do its trends."], "members": [{"member": "Ru(NH2)", "note": "The methods disagree on the spin of Ru(NH2)⁻: the quintet is lower in B2GP-PLYP-D3(BJ), by up to 0.04 eV. The relaxed Ru(NH2)⁻ is taken as the triplet in every method. In ωB97M-V, Ru(NH2)⁻ is a mixture of spins (⟨S²⟩ is 2.43, against 2.00 for a pure triplet), and no energy is corrected for that.", "ωB97M-V": 0.73, "PBE0-D3(BJ)": 0.71, "r²SCAN-D4": 0.83, "B2GP-PLYP-D3(BJ)": 0.69, "CCSD(T)": 0.91}, {"member": "Ru(NH2)2", "note": "The quintet of Ru(NH2)2 lies too close to its triplet to be sure of its spin. Ru(NH2)2⁻ keeps 2 imaginary modes, of up to 130i cm⁻¹, which pushing the atoms that way didn't remove.", "ωB97M-V": 1.19, "PBE0-D3(BJ)": 1.01, "r²SCAN-D4": 1.02, "B2GP-PLYP-D3(BJ)": 1.17, "CCSD(T)": 1.31}, {"member": "Ru(NH2)3", "ωB97M-V": 0.65, "PBE0-D3(BJ)": 0.57, "r²SCAN-D4": 0.61, "B2GP-PLYP-D3(BJ)": 0.83, "CCSD(T)": 0.89}], "agreement": {"margin": 0.05, "all methods": {"on_each_member's_sign": {"agree": 3, "disagree": 0}, "on_each_pair's_order": {"agree": 2, "disagree": 1}}, "PBE0-D3(BJ) against ωB97M-V": {"on_each_member's_sign": {"agree": 3, "disagree": 0}, "on_each_pair's_order": {"agree": 3, "disagree": 0}, "mean_difference": -0.0933, "mean_absolute_difference_as_percent_of_the_mean_size": 10.9, "mean_absolute_difference_in_changes_between_members_as_percent_of_their_mean_size": 29.6}, "r²SCAN-D4 against ωB97M-V": {"on_each_member's_sign": {"agree": 3, "disagree": 0}, "on_each_pair's_order": {"agree": 3, "disagree": 0}, "mean_difference": -0.0367, "mean_absolute_difference_as_percent_of_the_mean_size": 12.1, "mean_absolute_difference_in_changes_between_members_as_percent_of_their_mean_size": 50.0}, "B2GP-PLYP-D3(BJ) against ωB97M-V": {"on_each_member's_sign": {"agree": 3, "disagree": 0}, "on_each_pair's_order": {"agree": 2, "disagree": 1}, "mean_difference": 0.04, "mean_absolute_difference_as_percent_of_the_mean_size": 9.3, "mean_absolute_difference_in_changes_between_members_as_percent_of_their_mean_size": 40.7}, "CCSD(T) against ωB97M-V": {"on_each_member's_sign": {"agree": 3, "disagree": 0}, "on_each_pair's_order": {"agree": 2, "disagree": 0, "too_close_to_tell": 1}, "mean_difference": 0.18, "mean_absolute_difference_as_percent_of_the_mean_size": 21.0, "mean_absolute_difference_in_changes_between_members_as_percent_of_their_mean_size": 22.2}}}, {"quantity": "the peak of the total cross section for ionisation by electrons, in Å²", "methods_and_checks": ["The binary-encounter-Bethe (BEB) model, on PySCF's Hartree–Fock orbitals with its threshold moved to DFT's ionisation energy, or on G₀W₀'s levels from ωB97X-D3(BJ). Both have core potentials beyond Ne. On 1 measured peak cross section of a transition metal's compound, BEB on Hartree–Fock's levels is off by 0.30 Å² (2.0%), but that is too few to judge."], "members": [{"member": "Ru(NH2)", "BEB on Hartree–Fock's levels": 9.9, "BEB on G₀W₀'s levels": 11.6}, {"member": "Ru(NH2)2", "note": "The quintet of Ru(NH2)2 lies too close to its triplet to be sure of its spin.", "BEB on Hartree–Fock's levels": 11.1, "BEB on G₀W₀'s levels": 13.6}, {"member": "Ru(NH2)3", "BEB on Hartree–Fock's levels": 13.7, "BEB on G₀W₀'s levels": 16.5}], "agreement": {"BEB on G₀W₀'s levels against BEB on Hartree–Fock's levels": {"on_each_member's_sign": {"agree": 3, "disagree": 0}, "on_each_pair's_order": {"agree": 3, "disagree": 0}, "mean_difference": 2.33, "mean_absolute_difference_as_percent_of_the_mean_size": 20.2, "mean_absolute_difference_in_changes_between_members_as_percent_of_their_mean_size": 28.9}}}, {"quantity": "the mean static electronic polarisability, in Å³", "methods_and_checks": ["ωB97M-V without its VV10 term, in PySCF, with all electrons in x2c-TZVPPall and diffuse functions. The polarisability is the electronic part alone, from the dipole in small static fields. The check that follows covers only the members that are marked as within it. On 16 measured polarisabilities (of hydrides, halides, three metallocenes and OsO4), ωB97M-V is off by a mean of 0.31 Å³ (3.6%), which passes the limit of 6% that was set beforehand, as do its trends."], "members": [{"member": "Ru(NH2)", "ωB97M-V": 8.2}, {"member": "Ru(NH2)2", "note": "The quintet of Ru(NH2)2 lies too close to its triplet to be sure of its spin.", "ωB97M-V": 9.57}, {"member": "Ru(NH2)3", "ωB97M-V": 10.5}]}]}